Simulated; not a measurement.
{"formula": "MoO3", "space_group": "Cmcm", "property": "Bader charges", "method": {"name": "r²SCAN+rVV10, with Bader's analysis of the density", "program": "our DFT code", "known_error": "In our tests on over 100 crystals, our DFT code's and VASP's mean charges of an element differed by 0.01 e in the median, and by about 0.3 e at most, in perchlorates, where our DFT code's match a calculation with all the electrons."}, "notes": ["Sites are numbered by element in the order of the structure's list, and are given only where an element's atoms differ by 0.05 e or more.", "A Bader charge is not an oxidation state: in a salt it's usually smaller, and in an alloy it also counts how the atoms share the space.", "Our own script averages the atoms' charges, and gives any maximum of the density on a bond between two like atoms of a non-metal or metalloid to those atoms."], "caution": "The crystal's structure or ground state is in some doubt; see the notes after the results.", "values": {"mean_charges_e": {"Mo": 2.85, "O": -0.95}, "charges_of_unlike_sites_e": {"O1": -0.72, "O2": -1.02, "O3": -1.1}, "mean_basin_volumes_Å3": {"Mo": 9.0, "O": 13.4}}, "structure": {"cell": {"a": 3.744, "b": 14.083, "c": 3.725}, "sites": [["Mo", "4c", 0, 0.1058, 0.25], ["O", "4c", 0, 0.2239, 0.25], ["O", "4c", 0, 0.5847, 0.25], ["O", "4c", 0, 0.931, 0.25]], "relaxed_in": "r²SCAN+rVV10", "starting_structure": "a calculated one from the Materials Project"}, "ground_state": {"method": "r²SCAN+rVV10", "program": "our DFT code", "energy_above_hull_meV_per_atom": 47, "magnetic_order": "none"}, "notes_on_the_results": {"notes": ["The remaining notes are on the crystal's structure and ground state.", "The crystal lies 47 meV per atom above another structure of this formula, in space group P2_1/c.", "In r²SCAN+rVV10, a gap as narrow as this crystal's is often half the real one, or less."]}, "run_times": {"this_property": ["Our DFT code, r²SCAN+rVV10 single point with Bader charges (8 atoms, 384 k-points): 7 s on 4 vCPUs (AMD EPYC)."]}}